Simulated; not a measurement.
{"reaction": "[Pt(OH)₄(H₂O)₂] + C₃H₄O₄ ⇌ [Pt(C₃H₂O₄)(OH)₂(H₂O)₂] + 2 H₂O", "what": "Exchange of hydroxide, oxide or water for C₃H₄O₄, to give Pt(IV) with 1 × malonate, at a net charge of 0", "ligand": {"name": "malonate", "as_a_neutral_molecule": "C₃H₄O₄", "SMILES_without_its_movable_protons,_and_with_its_donors_numbered": "[O-:1]C(=[O:2])CC([O-:3])=[O:4]"}, "about": "An equilibrium in water at 25 °C and infinite dilution, of the sort that decides what wet etches, cleans and polishes dissolve and keep in solution. A complex here has one central atom, and is given in its lowest form found, with whatever number of bound waters that has. Ions and ligands are crossed to fill series, so many of these species would really precipitate, polymerise or react further, or form too slowly to be seen, and none of that is considered.", "series": ["Exchange of hydroxide, oxide or water for C₃H₄O₄, to give M(IV) with 1 × malonate, at a net charge of 0", "Exchange of hydroxide, oxide or water for L, with a charge of 0, to give Pt(IV) with 1 × L, at a net charge of 0", "Exchange of hydroxide, oxide or water for C₃H₄O₄, to give Pt(IV) with n × malonate, at a net charge of 0", "Exchange of hydroxide, oxide or water for C₃H₄O₄, to give Pt(IV) with 1 × malonate, at a net charge of q"], "method": {"solvent": "There are two models of the water, both inside a continuum. The fuller one gives each solute 12 explicit outer waters, beyond any that are bound to its centre. The other has no outer waters. The continuum has no hydrogen bonds, and hydrates small or highly charged ions too weakly, so without outer waters a reaction that neutralises charge is often too favourable by many powers of ten.", "structures": "The learned potential OrbMol-v2, with a cheap continuum and corrections from DFT, searched the number of bound waters, the donors, the protons' places, the shape and the conformation. The lowest forms were then relaxed in B3LYP-D4 by PySCF, in C-PCM water with SMD's radii, with def2-SVP on H to F, def2-TZVP on heavier atoms (less the main groups' f functions), and diffuse functions on N, chalcogens and halogens. They were ranked by their free energy in ωB97M-V, the main method, less 8 kJ/mol for each bound water, which is our estimate of its gain from outer waters. The lowest was given outer waters, as were any close second and any likely form with one or two more bound waters, which may last only among outer ones. The lowest of those was then taken, by that method and the potential's vibrations, or by DFT's own where those were in doubt. It's used in every method. The model with no outer waters uses the form from which that cluster was begun, which needn't be its own lowest. Except under its clusters, a species is described below as it is with no outer waters.", "outer_waters": "The learned potential searched about 250 arrangements of the outer waters on that form, and B3LYP-D4 relaxed the whole of the likeliest cluster in which the solute keeps its protons and ligands. Its vibrations are from one-sided differences of DFT's forces, less the potential's estimate of their anharmonic error. A solute X has the chemical potential of X(H₂O)₁₂, less that of (H₂O)₁₂ at a twelfth of the liquid's concentration. One minimum so stands for the liquid's many arrangements. Bound waters may come off as it relaxes, which leaves more than 12 outer ones, and those further ones are subtracted at water's own chemical potential. The solute's conformation isn't searched again among the waters, so it may keep an inner hydrogen bond that they would really open. A free ligand, or an ion with only water's ligands, usually has the mean of two or three independent searches. Any CCSD(T) value with outer waters is ωB97M-V's, plus what CCSD(T) changes in the reaction without them, in which each proton is for this counted as H₃O⁺ less H₂O. There is none if a species has another form among the waters.", "free_energies": "All methods share the terms for nuclear motion: a rigid rotor with B3LYP-D4's unscaled harmonic vibrations, from differences of its forces, with Grimme's free-rotor entropy for modes under about 100 cm⁻¹. Small imaginary wavenumbers, which waters' nearly free turns often give, count as real. The terms include the spin's multiplicity and the symmetry number, which for a complex and its clusters is that of its donors on the nearest ideal polyhedron, halved if it's chiral and its ligand isn't. A linear complex has the whole molecule's, if that is larger. Other forms, conformers and orbital degeneracy aren't counted. Solutes are at 1 mol/L, and water is the pure liquid.", "open_forms": "Where one of the free ligand's lowest forms was closed by a hydrogen bond from an acidic OH, its open conformers were searched too, and the lowest was also given outer waters, unless it lay far higher.", "energies": "Final energies are single points by PySCF, in the def2-TZVPD basis with density fitting, in SMD's continuum of water at 25 °C, with SMD18's radii for Br and I and at least 2 Å for each metal. Elements past Kr have def2's scalar-relativistic core potentials, and there is no other relativity, no spin–orbit coupling and no counterpoise correction. The second continuum is C-PCM, with 1.2 times the van der Waals radii (1.32 Å for H, and at least 2.4 Å for metals) and no surface tensions. The values in a vacuum are on the same structures. There most ions with two or more negative charges don't bind their last electrons, which only the basis holds in. CCSD(T) is a composite estimate of its basis limit in a vacuum, with ωB97M-V's solvation energy added: Hartree–Fock in quadruple zeta, MP2's correlation extrapolated from triple and quadruple zeta (both by PySCF), and Psi4's DLPNO-CCSD(T) less its local MP2 in triple zeta, with its normal cut-offs, but for a tight one on pairs and looser ones on triples. The bases are jun-cc-pV(n+d)Z for H, B to F and Al to Cl, cc-pwCVnZ for the d block, and aug-cc-pwCVnZ less its highest diffuse shell for the heavier p block, with core potentials from Cu on. The d block's outer cores and the heavier p block's d shells are correlated, and other cores are frozen. On 14 small reactions of ours, the local approximation was 0.014 eV (0.6% of their mean size) from canonical CCSD(T) on average, and at most 0.04 eV (3%), and bound every complex a little too weakly.", "water": "With outer waters, a water molecule's chemical potential is the step from (H₂O)₁₂ to (H₂O)₁₃, by the means of about 16 searches of each. Without them, it's that of one molecule in the continuum, at 55.34 mol/L.", "properties": "Charges, spins and Wiberg's bond orders are of ωB97M-V's orbitals in SMD, in intrinsic atomic orbitals that are built on the free atoms' Hartree–Fock orbitals. The frontier levels are that calculation's too, where the lowest empty one is often a diffuse state, and the dipole is about the centre of mass.", "tests": "Of 464 species that were searched again with twice the starts, 13 came out over 14 kJ/mol lower with outer waters, which is 2.5 powers of ten in a constant, and 13 as much higher. The largest fall was 25 kJ/mol. Of 925 searches of outer waters on ions that had several, 1 ended over 25 kJ/mol above their middle one, or the lower of two. Such a stray is left out, but wouldn't be noticed in a complex with a ligand, which nearly always has only one. In 189 reactions with no outer waters, ωB97M-V/def2-QZVPPD was 2.9 kJ/mol from the main method on average (4.2% of their free energies' mean size). In 189 reactions with no outer waters, ωB97M-V by Psi4 was 0.9 kJ/mol from the main method on average (1.3% of their free energies' mean size).", "runs": "The runs below include those on rival forms, whose warnings needn't apply to the forms that are used."}, "results": [{"model": "with 12 outer waters", "equation": "[Pt(OH)₄(H₂O)₂] + C₃H₄O₄ ⇌ [Pt(C₃H₂O₄)(OH)₂(H₂O)₂] + 2 H₂O", "known_error": "We found too few measured constants of this sort to check it. As a rough guide, this is the check of our binding constants. Against 553 binding constants that were measured, or follow from measured constants, ωB97M-V's values with 12 outer waters were 2.5 powers of ten off on average (50% of their mean size), with a mean error of +1.8.", "scatter": "Independent searches of one solute's outer waters scatter by about 6 kJ/mol, which here is a standard deviation of about 1.3 in the value.", "log₁₀ K of exchange": {"ωB97M-V": 9.2, "PBE0-D3(BJ)": 9.6, "r²SCAN-D4": 8.8, "CCSD(T)": 10.1}, "agreement": "The 4 methods agree in sign, and span 1.3, or 14% of ωB97M-V's value. They share the structures and the model of the water, whose errors aren't in that spread."}, {"model": "with no outer waters", "equation": "[Pt(OH)₄(H₂O)₂] + C₃H₄O₄ ⇌ [Pt(C₃H₂O₄)(OH)₂(H₂O)₂] + 2 H₂O", "known_error": "We found too few measured constants of this sort to check it. As a rough guide, this is the check of our binding constants. Against 553 binding constants that were measured, or follow from measured constants, ωB97M-V's values with no outer waters were 9.3 powers of ten off on average (185% of their mean size), with a mean error of +9.3.", "log₁₀ K of exchange": {"ωB97M-V": 9.4, "PBE0-D3(BJ)": 10.4, "r²SCAN-D4": 10.6, "LC-ωPBE-D3(BJ)": 10.5, "CCSD(T)": 10.3}, "agreement": "The 5 methods agree in sign, and span 1.2, or 13% of ωB97M-V's value. They share the structures and the model of the water, whose errors aren't in that spread.", "in_another_continuum": {"ωB97M-V in C-PCM": 9.0}}], "free_energy's_parts_kJ_per_mol": {"ωB97M-V energy in a vacuum": 18.0, "ωB97M-V SMD solvation": -60.8, "B3LYP-D4 nuclear motion, with spin and symmetry": -10.7, "total with no outer waters": -53.6, "ωB97M-V change to the model with outer waters": 1.2, "total with 12 outer waters": -52.4}, "species": [{"species": "[Pt(OH)₄(H₂O)₂]", "spin": "singlet", "spins_tried": ["singlet"], "coordination_number": 6, "shape": "octahedral", "opposite_each_other": ["H₂O and OH", "H₂O and OH", "OH and OH"], "bonds_to_the_centre": [{"donor": "OH", "B3LYP-D4_lengths_Å": [1.96, 1.961, 2.013, 2.013], "ωB97M-V_bond_orders": [0.61, 0.61, 0.46, 0.46]}, {"donor": "H₂O", "B3LYP-D4_lengths_Å": [2.11, 2.11], "ωB97M-V_bond_orders": [0.27, 0.27]}], "ωB97M-V_charges_e": {"Pt": 1.73, "H₂O, on average": 0.2, "OH, on average": -0.53}, "most_positive_proton": {"on": "O", "ωB97M-V_charge_e": 0.446, "B3LYP-D4_bond_length_Å": 0.976}, "ωB97M-V_levels_eV": {"highest filled": -9.927, "lowest empty": 0.267}, "ωB97M-V_dipole_D": 5.08, "ωB97M-V_SMD_solvation_energy_kJ_per_mol": -150.3, "CCSD_T1_diagnostic": 0.0178, "B3LYP-D4_zero_point_energy_kJ_per_mol": 275.7, "symmetry_number": 2, "searched": {"relaxations by the learned potential": 264, "constitutions ranked by DFT": 6, "forms that DFT began to relax": 5}, "its_clusters_with_outer_waters": [{"hydrogen_bonds_given_to_the_outer_waters": 7, "hydrogen_bonds_taken_from_them": 9, "ωB97M-V_charge_on_them_e": -0.14, "B3LYP-D4_bonds_to_the_centre_Å": {"OH": [1.979, 1.993, 2.022, 2.022], "H₂O": [2.074, 2.089]}, "ωB97M-V_chemical_potential_less_that_with_no_outer_waters_kJ_per_mol": -37.2}, {"hydrogen_bonds_given_to_the_outer_waters": 7, "hydrogen_bonds_taken_from_them": 8, "ωB97M-V_charge_on_them_e": -0.11, "B3LYP-D4_bonds_to_the_centre_Å": {"OH": [1.987, 1.99, 2.021, 2.023], "H₂O": [2.07, 2.08]}, "ωB97M-V_chemical_potential_less_that_with_no_outer_waters_kJ_per_mol": -41.6}, {"hydrogen_bonds_given_to_the_outer_waters": 5, "hydrogen_bonds_taken_from_them": 8, "ωB97M-V_charge_on_them_e": -0.11, "B3LYP-D4_bonds_to_the_centre_Å": {"OH": [1.981, 1.986, 2.012, 2.028], "H₂O": [2.068, 2.076]}, "ωB97M-V_chemical_potential_less_that_with_no_outer_waters_kJ_per_mol": -37.9}]}, {"species": "C₃H₄O₄", "spin": "singlet", "the_ligands'_movable_protons_are_on": {"carboxyl O": 2}, "most_positive_proton": {"on": "O", "ωB97M-V_charge_e": 0.434, "B3LYP-D4_bond_length_Å": 0.977}, "ωB97M-V_most_negative_donor's_charge_e": -0.59, "ωB97M-V_levels_eV": {"highest filled": -10.992, "lowest empty": 0.852}, "ωB97M-V_dipole_D": 4.01, "ωB97M-V_SMD_solvation_energy_kJ_per_mol": -56.5, "CCSD_T1_diagnostic": 0.0157, "B3LYP-D4_zero_point_energy_kJ_per_mol": 200.4, "symmetry_number": 1, "searched": {"relaxations by the learned potential": 352, "constitutions ranked by DFT": 2, "forms that DFT began to relax": 8}, "other_forms": [{"form": "C₃H₄O₄", "spin": "singlet", "the_ligands'_movable_protons_are_on": {"carboxyl O": 2}, "conformation": "closed by a hydrogen bond from an acidic OH to another of its oxygens", "free_energy_above_it_with_no_outer_waters_kJ_per_mol": {"ωB97M-V": -3.6, "PBE0-D3(BJ)": -7.9, "r²SCAN-D4": -8.0, "LC-ωPBE-D3(BJ)": -5.3}}], "forms_compared_with_outer_waters": {"about": "Each is from its own search, and as DFT left it. Their free energies are by ωB97M-V and the learned potential's vibrations, and are unsure by about 10 kJ/mol. ", "forms": [{"form": "C₃H₄O₄", "spin": "singlet", "the_ligands'_movable_protons_are_on": {"carboxyl O": 2}, "free_energy_kJ_per_mol": 0}, {"form": "C₃H₄O₄", "spin": "singlet", "the_ligands'_movable_protons_are_on": {"carboxyl O": 2}, "conformation": "closed by a hydrogen bond from an acidic OH to another of its oxygens", "free_energy_kJ_per_mol": 7}]}, "its_clusters_with_outer_waters": [{"hydrogen_bonds_given_to_the_outer_waters": 2, "hydrogen_bonds_taken_from_them": 4, "ωB97M-V_charge_on_them_e": 0.11, "ωB97M-V_chemical_potential_less_that_with_no_outer_waters_kJ_per_mol": 4.6}, {"hydrogen_bonds_given_to_the_outer_waters": 2, "hydrogen_bonds_taken_from_them": 5, "ωB97M-V_charge_on_them_e": 0.05, "ωB97M-V_chemical_potential_less_that_with_no_outer_waters_kJ_per_mol": -3.6}, {"hydrogen_bonds_given_to_the_outer_waters": 2, "hydrogen_bonds_taken_from_them": 3, "ωB97M-V_charge_on_them_e": 0.13, "ωB97M-V_chemical_potential_less_that_with_no_outer_waters_kJ_per_mol": 4.9}]}, {"species": "[Pt(C₃H₂O₄)(OH)₂(H₂O)₂]", "spin": "singlet", "spins_tried": ["singlet"], "coordination_number": 6, "shape": "octahedral", "opposite_each_other": ["H₂O and OH", "H₂O and carboxyl O of C₃H₂O₄", "OH and carboxyl O of C₃H₂O₄"], "bonds_to_the_centre": [{"donor": "carboxyl O of C₃H₂O₄", "B3LYP-D4_lengths_Å": [1.976, 2.036], "ωB97M-V_bond_orders": [0.51, 0.37]}, {"donor": "OH", "B3LYP-D4_lengths_Å": [1.956, 1.981], "ωB97M-V_bond_orders": [0.63, 0.54]}, {"donor": "H₂O", "B3LYP-D4_lengths_Å": [2.069, 2.111], "ωB97M-V_bond_orders": [0.33, 0.27]}], "ωB97M-V_charges_e": {"Pt": 1.74, "C₃H₂O₄": -1.24, "H₂O, on average": 0.23, "OH, on average": -0.48}, "most_positive_proton": {"on": "O", "ωB97M-V_charge_e": 0.457, "B3LYP-D4_bond_length_Å": 0.977}, "ωB97M-V_levels_eV": {"highest filled": -10.286, "lowest empty": -0.333}, "ωB97M-V_dipole_D": 16.45, "ωB97M-V_SMD_solvation_energy_kJ_per_mol": -206.0, "CCSD_T1_diagnostic": 0.0192, "B3LYP-D4_zero_point_energy_kJ_per_mol": 351.6, "symmetry_number": 0.5, "searched": {"relaxations by the learned potential": 220, "constitutions ranked by DFT": 16, "forms that DFT began to relax": 9}, "other_forms": [{"form": "[Pt(C₃H₃O₄)(OH)₃(H₂O)₂]", "spin": "singlet", "shape": "octahedral", "donors": {"carboxyl O of C₃H₃O₄": 1, "OH": 3, "H₂O": 2}, "the_ligands'_movable_protons_are_on": {"carboxyl O": 1}, "free_energy_above_it_with_no_outer_waters_kJ_per_mol": {"ωB97M-V": 16.6, "PBE0-D3(BJ)": 17.1, "r²SCAN-D4": 16.9, "LC-ωPBE-D3(BJ)": 21.6}}], "B3LYP-D4_harmonic_wavenumbers_cm⁻¹": "52i 62 69 78 98 147 157 167 184 192 208 215 233 249 256 262 336 368 417 449 454 478 568 584 618 638 657 716 762 811 829 865 945 963 983 1023 1061 1172 1303 1312 1368 1384 1582 1596 1662 1694 3058 3172 3661 3685 3729 3731 3758 3762", "B3LYP-D4_atoms_Å": "Pt 0.000 0.000 0.000; O 1.207 -0.382 -1.516; C 1.395 0.449 -2.521; O 2.202 0.150 -3.394; C 0.582 1.727 -2.609; C 0.464 2.587 -1.358; O 0.160 2.017 -0.226; O 0.609 3.807 -1.429; H -0.445 1.426 -2.880; H 0.983 2.336 -3.424; O -1.216 0.355 1.636; O -0.178 -1.938 0.366; O -1.600 -0.055 -1.124; O 1.732 0.092 1.204; H -1.860 -0.992 -1.136; H -1.219 -0.403 2.252; H 1.864 -0.750 1.678; H 0.354 -2.404 -0.300; H -2.142 0.456 1.337; H 1.666 0.780 1.892", "forms_compared_with_outer_waters": {"about": "Each is from its own search, and as DFT left it. Their free energies are by ωB97M-V and the learned potential's vibrations, and are unsure by about 10 kJ/mol. ", "forms": [{"form": "[Pt(C₃H₂O₄)(OH)₂(H₂O)₂]", "spin": "singlet", "shape": "octahedral", "donors": {"carboxyl O of C₃H₂O₄": 2, "H₂O": 2, "OH": 2}, "free_energy_kJ_per_mol": 0}, {"form": "[Pt(C₃H₃O₄)(OH)₃(H₂O)₂]", "spin": "singlet", "shape": "octahedral", "donors": {"carboxyl O of C₃H₃O₄": 1, "OH": 3, "H₂O": 2}, "the_ligands'_movable_protons_are_on": {"carboxyl O": 1}, "free_energy_kJ_per_mol": 31}]}, "its_clusters_with_outer_waters": [{"hydrogen_bonds_given_to_the_outer_waters": 5, "hydrogen_bonds_taken_from_them": 5, "ωB97M-V_charge_on_them_e": 0.15, "B3LYP-D4_bonds_to_the_centre_Å": {"carboxyl O of C₃H₂O₄": [2.003, 2.013], "OH": [1.977, 2.0], "H₂O": [2.025, 2.071]}, "ωB97M-V_chemical_potential_less_that_with_no_outer_waters_kJ_per_mol": -53.8}], "the_first_cluster's_B3LYP-D4_atoms_Å": "Pt 0.000 0.000 0.000; O 1.323 -0.667 -1.348; C 1.567 -0.079 -2.497; O 2.412 -0.549 -3.251; C 0.766 1.150 -2.894; C 0.578 2.229 -1.844; O 0.202 1.894 -0.651; O 0.743 3.423 -2.121; H -0.244 0.794 -3.160; H 1.218 1.589 -3.788; O -1.333 0.629 1.389; O -0.243 -1.825 0.780; O -1.500 -0.343 -1.242; O 1.607 0.423 1.237; H -1.991 -1.088 -0.857; H -1.030 0.428 2.335; H 1.639 -0.251 1.978; H 0.258 -2.468 0.244; H -1.530 1.631 1.313; H 1.520 1.352 1.651; O -3.097 1.939 -1.233; H -2.544 1.122 -1.241; H -2.805 2.411 -0.430; O -0.670 0.031 3.842; H 0.134 -0.522 3.773; H -1.412 -0.592 4.069; O 0.276 4.583 0.420; H 0.464 4.313 -0.509; H 0.349 5.548 0.448; O -2.744 -1.647 4.162; H -2.570 -2.418 4.723; H -2.777 -2.000 3.235; O -0.248 2.629 4.444; H -0.416 1.657 4.369; H 0.137 2.768 5.322; O 1.396 -1.622 2.920; H 0.733 -1.883 2.230; H 2.190 -2.169 2.707; O 1.459 2.803 2.256; H 1.068 3.447 1.623; H 0.866 2.809 3.043; O 3.470 -3.079 1.862; H 3.013 -3.191 0.995; H 3.607 -3.979 2.194; O -2.752 -2.417 1.547; H -2.908 -3.357 1.375; H -1.830 -2.239 1.219; O 2.006 -3.204 -0.487; H 2.161 -3.872 -1.171; H 1.965 -2.344 -0.959; O -1.974 3.114 1.157; H -1.210 3.684 0.907; H -2.274 3.439 2.044; O -2.555 3.912 3.700; H -1.763 3.461 4.083; H -3.319 3.469 4.101"}], "run_times": ["a search by a learned potential (OrbMol-v2, with a cheap continuum), with single points by B3LYP-D4 in C-PCM water in PySCF, 3 runs (3 to 15 atoms): 18 to 197 s each on 8 vCPUs (AMD EPYC).", "relaxation of the likeliest forms by B3LYP-D4 in C-PCM water, in PySCF, 2 runs (15 to 23 atoms): 292 to 685 s each on 8 vCPUs (AMD EPYC).", "a search by a learned potential (OrbMol-v2, with a cheap continuum), with single points and forces by B3LYP-D4 in C-PCM water in PySCF, 2 runs (11 to 15 atoms): 138 to 156 s each on 8 vCPUs (AMD EPYC).", "relaxation of the likeliest forms by B3LYP-D4 in C-PCM water, in PySCF, 3 runs (3 to 11 atoms): 17 to 144 s each on 4 vCPUs (AMD EPYC).", "vibrations by B3LYP-D4 in C-PCM water, in PySCF, 3 runs (3 to 11 atoms): 5 to 209 s each on 4 vCPUs (AMD EPYC).", "def2-TZVPD single points in PySCF, in four functionals in SMD water, and in ωB97M-V also in C-PCM and a vacuum, 14 runs (3 to 23 atoms): 11 to 1,087 s each on 4 vCPUs (AMD EPYC, Intel Xeon).", "vibrations by B3LYP-D4 in C-PCM water, in PySCF, 3 runs (15 to 23 atoms): 176 to 688 s each on 16 vCPUs (AMD EPYC).", "a search of outer waters by a learned potential (OrbMol-v2, with a cheap continuum), 11 runs (47 to 59 atoms): 462 to 1,346 s each on 32 vCPUs (AMD EPYC, Intel Xeon).", "relaxation with outer waters by B3LYP-D4 in C-PCM water, in PySCF, 11 runs (47 to 59 atoms): 398 to 930 s each on 16 vCPUs (AMD EPYC, Intel Xeon).", "vibrations with outer waters by B3LYP-D4 in C-PCM water, in PySCF, 12 runs (47 to 56 atoms): 1,729 to 2,318 s each on 32 vCPUs (AMD EPYC, Intel Xeon).", "def2-TZVPD single points in PySCF, in three functionals in SMD water, 9 runs (47 to 51 atoms): 655 to 1,348 s each on 16 vCPUs (AMD EPYC, Intel Xeon).", "a search by a learned potential (OrbMol-v2, with a cheap continuum), with single points and forces by B3LYP-D4 in C-PCM water in PySCF (23 atoms): 355 s on 16 vCPUs (AMD EPYC).", "def2-TZVPD single points in PySCF, in three functionals in SMD water, 2 runs (56 to 59 atoms): 933 to 1,072 s each on 32 vCPUs (AMD EPYC)."]}